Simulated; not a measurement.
{"formula": "LiMgPd2Al2", "space_group": "P-3m1", "property": "orbital make-up of the electronic states", "method": {"name": "r²SCAN, with Löwdin's projections of the states", "program": "our DFT code", "known_error": "In our tests on 61 crystals, our DFT code and VASP agreed within 0.05 eV on a centre and 1 point on a share nine times in ten, but another choice of orbitals often changes a share by 10 to 60% of itself, and typically moves a centre by 0.1 eV, or by 0.3 for an early metal's d and 0.7 for a metal's p."}, "notes": ["Our DFT code projects the states on free atoms' orbitals, made orthogonal by Löwdin's method, and our own script averages over energy, so counts and shares are approximate.", "A shell's centre is the mean energy of the middle 80% of its filled states, over all its element's atoms, and its marks are the means around their 10% and 90% points. Its count includes its share of the bonds, so a formally empty shell has one too.", "Energies are from the Fermi level, and states are counted down to −12 eV, or −17 for Al 3p. A shell may have gaps between its marks, so its centre is a mean and needn't be a level. Weight in a distant band can pull a mark far out, and the centre too.", "Densities of states are of both spins, and are converged to about 5%, except beside narrow peaks and in dips. Those at the Fermi level are averaged over about 0.1 eV, so beside a steep edge they take in its tail.", "The rest of the states lies in shells that aren't named, such as most elements' outer s, or in no orbital, as between the atoms. Most metals' empty p shells aren't projected on, so their neighbours' counts and shares take in part of that weight."], "values": {"filled_shells": {"Pd 4d": {"electrons_per_atom": 9.4, "centre_eV": -3.86, "lower_mark_eV": -5.2, "upper_mark_eV": -2.5}, "Al 3p": {"electrons_per_atom": 2.5, "centre_eV": -3.23, "lower_mark_eV": -6.4, "upper_mark_eV": -0.6}}, "states_at_the_fermi_level_per_eV_per_atom": 0.24, "mean_states_per_eV_per_atom_in_ranges_from_the_fermi_level": {"−1.5 to 0 eV": 0.32, "−0.3 to 0 eV": 0.25, "0 to 0.3 eV": 0.23, "0 to 1.5 eV": 0.22}, "shares_at_the_fermi_level_percent": {"Al 3p": 52, "Pd 4d": 22, "the rest": 27}, "states_at_the_fermi_level_per_eV_per_atom_of_its_element": {"Pd 4d": 0.16, "Al 3p": 0.37}}, "structure": {"cell": {"a": 4.372, "c": 5.298}, "sites": [["Li", "1a", 0, 0, 0], ["Mg", "1b", 0, 0, 0.5], ["Pd", "2d", "1/3", "2/3", 0.318], ["Al", "2d", "1/3", "2/3", 0.8306]], "relaxed_in": "r²SCAN", "starting_structure": "a calculated one from the Alexandria database"}, "ground_state": {"method": "r²SCAN", "program": "our DFT code", "energy_above_hull_meV_per_atom": 0, "magnetic_order": "none"}, "notes_on_the_results": {"notes": ["Within 1.5 eV of the Fermi level the density of states, per eV and atom and averaged over about 0.1 eV, is highest (0.35) at −1.15 eV. Within 1.5 eV of the Fermi level it is lowest (0.17) at the upper end of that range."]}, "run_times": {"this_property": ["Our DFT code, r²SCAN single point with density of states (6 atoms, 567 k-points, 3,757-point k-mesh for the density of states): 29 s on 16 vCPUs (Intel Xeon)."]}}